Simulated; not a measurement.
{"formula": "Tl2NiVF6", "space_group": "Fm-3m", "property": "band gap", "method": {"name": "HSE06, without phonons or spin–orbit coupling, but for the values that name the coupling", "program": "dft", "known_error": "In our tests on 44 magnetic insulators of 3d metals, HSE06 missed the measured gap, mostly an edge of absorption, by 0.7 eV on average, and was usually too wide."}, "notes": ["The least direct gap is taken within one spin.", "Excitations within a partly filled d shell can absorb light far below this gap.", "That is with the moments along c, and is only an estimate, since a magnet's band edges may be other states in the two methods.", "The remaining notes are on the crystal's structure and ground state.", "r²SCAN+U can choose the wrong magnetic order, or give one to a crystal that really has none."], "caution": "The crystal's structure or ground state is in some doubt; see the notes after the results.", "structure": {"cell": {"a": 8.282}, "sites": [["Tl", "8c", 0.25, 0.25, 0.25], ["Ni", "4a", 0, 0, 0], ["V", "4b", 0.5, 0.5, 0.5], ["F", "24e", 0.2452, 0, 0]], "relaxed_in": "r²SCAN+U (U = 2.4 eV on Ni and 1 eV on V)", "starting_structure": "a calculated one from the Alexandria database"}, "values": {"band_gap_eV": 2.57, "gap_type": "between opposite spins", "valence_top_at": "X", "conduction_bottom_at": "X", "least_direct_gap_eV": 2.71, "least_direct_gap_at": "X", "band_gap_with_spin_orbit_eV": 2.46, "sizes_of_the_largest_moments_within_atomic_spheres_μB": {"V": 2.31, "Ni": 1.77}}, "ground_state": {"method": "r²SCAN+U", "program": "dft", "energy_above_hull_meV_per_atom": 47, "band_gap_eV": 1.59, "band_gap_with_spin_orbit_eV": 1.48, "magnetic_order": "ferromagnetic"}, "notes_on_the_results": {"notes": ["The valence top is in the majority spin, and the conduction bottom in the other.", "The gap with spin–orbit coupling is HSE06's, less the 0.11 eV that the coupling takes from the gap in r²SCAN+U on this structure.", "The remaining notes are on the crystal's structure and ground state.", "The lowest calculated mixture of competing phases rests on the fitted energy of Ni, with which that metal's compounds are usually off by 0.1 eV for each of its atoms, and seldom by over 0.3. Alloys and other metal-rich compounds of Ni are left out in r²SCAN+U, and one of them might lower the mixture."]}, "run_times": {"this_property": ["HSE06 single point (10 atoms, 4×4×4 k-mesh, spin-polarised): 45 s on 16 vCPUs (Intel Xeon)."]}}